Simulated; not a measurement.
{"title": "HCl replacing OH on (*O)₃Si(OH), on amorphous SiO₂ with 1.4 free OH per nm², at site 2", "sort": "exchange of an end group", "process": "chemical etching, by neutral molecules or atoms in a vacuum, with no ions, light or solvent", "equation": "(*O)₃Si(OH) + HCl(g) → (*O)₃SiCl + H₂O(g)", "notation": "A star marks an atom that is bound to the rest of the solid, a dot a dangling bond, and (g) one molecule or atom in the gas.", "surface": "amorphous SiO₂ with 1.4 free OH per nm². The values are those of this slab's site 2 alone, and a glass's other sites can differ widely, even with the same formula.", "molecules": ["HCl, hydrogen chloride"], "series": [{"series": "A molecule breaks one of a surface atom's bonds (the proton's relay: none; the surface: amorphous SiO₂ with 1.4 free OH per nm²; the site: 2; the bond: to OH; the atom's end groups: (OH); the atom's bonds to the solid: 3)", "what_changes": "the etchant", "here": "HCl"}, {"series": "A molecule breaks one of a surface atom's bonds (the etchant: HCl; the proton's relay: none; the atom's end groups: (OH); the atom's bonds to the solid: 3; the kind of bond: an end group's)", "what_changes": "the surface and its site", "here": "amorphous SiO₂ with 1.4 free OH per nm²; site 2; (*O)₃Si(OH); bond to OH"}], "method": {"slab": "The slab was cut from a glass that the learned potential PET-MAD-S 1.6 quenched from the melt, and that r²SCAN+rVV10 relaxed to zero stress. Its lower part is held, and the cut bonds there are capped with H or OH. That potential chose which silanols to condense, and annealed the top, and r²SCAN+rVV10 then chose among several forms. For this record DFT relaxed all but the 34 held atoms of the slab's 95 (Si₂₉H₈O₅₈), in a periodic cell of 12.05 by 12.04 Å at 91° (1.45 nm²) that is 25 Å high. The cell's sides and the held atoms' places were set beforehand, with our DFT code, another plane-wave PAW code.", "dft": "Plane-wave PAW DFT in VASP 6.6.1, with a cutoff of 500 eV, the Γ point alone, Gaussian smearing of 0.01 eV and a dipole correction. Each gas is one molecule in a box, at the same cutoff. The PAW datasets are VASP's Cl_h, H_GW, O_GW_new and Si, whose projectors are applied in real space on slabs. Structures were converged on r²SCAN+rVV10's own forces, to 0.03 eV/Å unless a doubt says otherwise, by our optimiser, in which a learned potential only chooses the next point. Each energy is then a single point from a fresh start, with its total moment held at a whole number. Where a closed shell on a slab had orbitals that polarise easily, or a narrow gap, a start with opposed moments was tried too, and a triplet if that won, if the gap was narrow or, in r²SCAN+rVV10, if one atom had filled and empty levels close together. A molecule with a small gap was tried at other total moments. Other methods began from r²SCAN+rVV10's moments, and on a slab kept an open shell's total. The lowest state is given, and that search can miss a lower one. The values in HSE06-D3(BJ), rev-vdW-DF2 and RPBE are such single points on r²SCAN+rVV10's structures, and not those methods' own minima or saddles. RPBE has no dispersion term, so can put a state that dispersion binds, as it does a large adsorbed molecule, far too high. Short launches in RPBE start each run, seed its spins, and print the charges of r²SCAN+rVV10's orbitals, which they then hold still. Their energies and forces, of which VASP can warn, aren't used. HSE06's exact exchange is on VASP's coarser grid (PRECFOCK = Fast), which by an estimate puts about 1% of such cases off by 0.02 to 0.05 eV, or over 10% of a small value.", "search": "Paths were searched with the potential PET-MAD (PET-MAD-S 1.6, learned from r²SCAN without spin), with D3(BJ) added. From 1 choice of reacting atoms it relaxed 179 poses with the bonds half made, tried to climb from 26 of them to saddles, and drove the bonds from 16 other starts, and found 21 paths, repeats included. 4 of the lowest paths were then tried in DFT. The record gives one that runs downhill from the gas if there is one, and otherwise the lowest, preferring those without side reactions. Each saddle has a negative curvature in DFT, and was followed down on both sides. A lower path, or another reaction altogether, may exist. Any barrier between the gas and the path's start wasn't searched for in DFT. Beside those counts, a second search from 40 new starts, with another learned potential, offered DFT two further paths. The path that is given came from it. The lowest product was also sought by a second search, from new starts. DFT also relaxed an adsorbed form that an earlier search had met on this surface, for this step or another. That gave the adsorbed complex, in which the gas lies 5.1 Å from the nearest of the surface's reacting atoms.", "clusters": "A value “on a cluster” is the slab's in HSE06-D3(BJ), plus the named method's less HSE06-D3(BJ)'s on H13ClO10Si5, which is cut from each structure around the reacting atoms, with H on its 11 cut bonds. A gas is its own cluster. Those runs are PySCF's, all-electron and scalar-relativistic (X2C), with density fitting and no counterpoise correction. The functionals are in x2c-TZVPPall with added diffuse functions, and the VV10 and rVV10 terms are evaluated on densities that were converged without them. Whatever the cluster leaves out, such as most of a molecule's binding by dispersion, stays the hybrid's. As a test of the cut, the change from r²SCAN+rVV10 to HSE06-D3(BJ) in the barrier differs by 0.01 eV between cluster and slab, or 1% of that value. In six steps of deposition, ωB97M-V's values on a cluster lay a mean 0.07 eV (6%) from its values on the whole slab in our DFT code, mostly binding more, and 0.19 eV (25%) for one adsorption.", "zero_point_terms": "They are harmonic, from the vibrations of 8 atoms at and around the reacting bonds, with all the others held. DFT's are from central differences of 0.03 Å, which soften the turning of an X–H, so that a free H₂'s or HF's reads up to about 200i cm⁻¹. "}, "known_errors": ["Where 17 saddles from the same search were set against experiments, mostly for small molecules on silicon and metals, r²SCAN+rVV10's energy from the gas was off by 0.38 eV on average (70% of their mean size), and too low in 16. Against seven measured activation energies of eliminations from silanes, halodisilanes and germanes in the gas, r²SCAN+rVV10 with zero-point terms was off by 0.18 eV on average (8%), and missed our mark on the changes between like reactions (0.28 eV off, or about 100% of their mean size). On those molecules ωB97M-V (7%) and CCSD(T) (5%) met our marks. The highest step of one atom's removal didn't predict the measured activation energies of eight whole etches of Si and SiO₂, and missed our mark. Three of those, all by halogens or their atoms, had a stage for which no path to a stable product was found, and the other five were off by 0.8 eV on average (about 80%). These checks, and any counts of repeated searches, are from calculations in our DFT code, another code. The quickest 26 of 28 steps that were searched afresh in both codes had the same sort of outcome, though in one a search found only a part of the path. Their r²SCAN+rVV10 barriers and other energies differed by a mean 0.018 eV (under 2%), and by at most 0.05 eV but for two reaction energies (0.13 and 0.28 eV), whose searches probably found different products. The other 2 weren't compared.", "In a random 44 steps with a whole barrier, a harder search from another seed moved that by a mean 0.04 eV (3%), and lowered no highest saddle by over 0.05 eV, but in two it found only a barrier 0.3 or 0.5 eV (5 or 48%) higher. Of eight with a partial or stray path, it lowered one by 1.05 eV (75% of those barriers' mean). Of 11 with no barrier, it gave a saddle in one. ", "Energies are electronic ones, extrapolated to no smearing, with no zero-point, thermal or entropy terms and no spin–orbit coupling. They hold for this slab and coverage, and the slab's size wasn't varied for this case."], "doubts": ["This is one patch of 1.5 nm² of one glass, whose sites differ from each other and from other patches'. It has strained small rings, and hollows about 5 Å deep. Its two silanols are a vicinal pair, with no hydrogen bond. One top Si is strongly flattened, and may be unusually reactive.", "Some of these results are doubtful; see the notes after them."], "reacting_bonds": {"mechanism_searched": "The reacting Si atom gains Cl, and the O atom from which it parts gains H.", "site_and_mechanism": "directly", "bonds_to_form": ["Si72–Cl96", "O91–H97"], "bonds_to_break": ["Cl96–H97", "Si72–O91"]}, "outcome": "Two saddles were found on the path.", "values": [{"quantity": "barrier", "definition": "The energy of saddle 1 less that of the adsorbed complex. It's the path's largest rise from a minimum to a later saddle. The path itself starts 0.20 eV above the latter, and no barrier between those two was calculated.", "eV": {"r²SCAN+rVV10": 1.26, "HSE06-D3(BJ)": 1.29, "rev-vdW-DF2": 1.22, "RPBE": 1.06, "ωB97M-V on a cluster": 1.29}, "agreement": "The slab's 3 methods with dispersion span 0.07 eV, or 6% of r²SCAN+rVV10's value.", "zero_point_term_to_add_eV": {"r²SCAN+rVV10": 0.03}}, {"quantity": "saddle's energy from the gas", "definition": "The energy of saddle 1 less that of the reactants apart. It's negative where the saddle lies below the gas's level.", "eV": {"r²SCAN+rVV10": 0.76, "HSE06-D3(BJ)": 0.81, "rev-vdW-DF2": 0.75, "RPBE": 1.2, "ωB97M-V on a cluster": 0.88}, "agreement": "The slab's 3 methods with dispersion agree on the sign, and span 0.06 eV, or 8% of r²SCAN+rVV10's value. RPBE, without dispersion, has the same sign as r²SCAN+rVV10.", "zero_point_term_to_add_eV": {"r²SCAN+rVV10": 0.09}}, {"quantity": "reverse barrier", "definition": "The energy of saddle 1 less that of the path's end. It's the largest such rise on the way back from the path's end.", "eV": {"r²SCAN+rVV10": 0.99, "HSE06-D3(BJ)": 1.06, "rev-vdW-DF2": 0.97, "RPBE": 1.06, "ωB97M-V on a cluster": 1.1}, "agreement": "The slab's 3 methods with dispersion span 0.09 eV, or 9% of r²SCAN+rVV10's value.", "zero_point_term_to_add_eV": {"r²SCAN+rVV10": 0.0}}, {"quantity": "largest rise", "definition": "Each method's own largest rise from one state to a later one, between the reactants and the products, among the states that it calculated. In r²SCAN+rVV10 it's from the adsorbed complex to saddle 1.", "eV": {"r²SCAN+rVV10": 1.26, "HSE06-D3(BJ)": 1.29, "rev-vdW-DF2": 1.22, "RPBE": 1.2, "ωB97M-V on a cluster": 1.29}, "agreement": "The slab's 3 methods with dispersion span 0.07 eV, or 6% of r²SCAN+rVV10's value.", "zero_point_term_to_add_eV": {"r²SCAN+rVV10": 0.03}}, {"quantity": "adsorption energy", "definition": "The energy of the adsorbed complex less that of the reactants apart. It's negative where the gas binds, before it reacts. Only places near the reacting sites were searched.", "eV": {"r²SCAN+rVV10": -0.5, "HSE06-D3(BJ)": -0.49, "rev-vdW-DF2": -0.47, "RPBE": 0.14, "ωB97M-V on a cluster": -0.42}, "agreement": "The slab's 3 methods with dispersion agree on the sign, and span 0.03 eV, or 6% of r²SCAN+rVV10's value. RPBE, without dispersion, has the opposite sign to r²SCAN+rVV10.", "zero_point_term_to_add_eV": {"r²SCAN+rVV10": 0.06}}, {"quantity": "reaction energy", "definition": "The energy of the products apart less that of the reactants apart. It's negative where the step releases energy. The surface after was relaxed from this path's end, and may not be in its lowest form.", "eV": {"r²SCAN+rVV10": 0.14, "HSE06-D3(BJ)": 0.07, "rev-vdW-DF2": 0.11, "RPBE": 0.1, "ωB97M-V on a cluster": 0.12}, "agreement": "The slab's 3 methods with dispersion agree on the sign, and span 0.07 eV, or 50% of r²SCAN+rVV10's value. RPBE, without dispersion, has the same sign as r²SCAN+rVV10.", "zero_point_term_to_add_eV": {"r²SCAN+rVV10": 0.05}}, {"quantity": "reaction energy before anything leaves", "definition": "The energy of the path's end less that of the reactants apart.", "eV": {"r²SCAN+rVV10": -0.23, "HSE06-D3(BJ)": -0.25, "rev-vdW-DF2": -0.22, "RPBE": 0.14, "ωB97M-V on a cluster": -0.22}, "agreement": "The slab's 3 methods with dispersion agree on the sign, and span 0.03 eV, or 13% of r²SCAN+rVV10's value. RPBE, without dispersion, has the opposite sign to r²SCAN+rVV10.", "zero_point_term_to_add_eV": {"r²SCAN+rVV10": 0.09}}, {"quantity": "desorption energy of what leaves", "definition": "The energy of the products apart less that of the path's end. It includes the surface's relaxation afterwards, and no barrier to it was searched for.", "eV": {"r²SCAN+rVV10": 0.37, "HSE06-D3(BJ)": 0.32, "rev-vdW-DF2": 0.32, "RPBE": -0.04, "ωB97M-V on a cluster": 0.34}, "agreement": "The slab's 3 methods with dispersion agree on the sign, and span 0.05 eV, or 14% of r²SCAN+rVV10's value. RPBE, without dispersion, has the opposite sign to r²SCAN+rVV10.", "zero_point_term_to_add_eV": {"r²SCAN+rVV10": -0.04}}], "rate_constants": {"about": "log₁₀ of rates in s⁻¹ over one saddle at one site, by harmonic transition-state theory. Each takes its method's energies, and r²SCAN+rVV10's quantum vibrations of the atoms that the zero-point terms cover, with those under 50 cm⁻¹ raised to that. The spread is that of the methods with dispersion. It isn't the whole error, since tunnelling, other paths, anharmonic motion and the other atoms' entropy are left out. None is given where a barrier is too low for the theory, or from a molecule that the method binds by under 3kT. They haven't been checked against measurements, and aren't rates of growth or etching.", "tables": [{"of": "From the gas over saddle 1. It's for a free site and an ideal gas at 1 Torr, and holds while adsorbed molecules mostly desorb again. None is given where they would mostly fill the site.", "rates": [{"celsius": 25, "log10_per_second": {"r²SCAN+rVV10": -12.1, "HSE06-D3(BJ)": -12.8, "rev-vdW-DF2": -11.8, "RPBE": -19.4, "ωB97M-V on a cluster": -14.0}, "spread_in_decades": 2.2}, {"celsius": 250, "log10_per_second": {"r²SCAN+rVV10": -6.1, "HSE06-D3(BJ)": -6.5, "rev-vdW-DF2": -5.9, "RPBE": -10.3, "ωB97M-V on a cluster": -7.2}, "spread_in_decades": 1.3}, {"celsius": 600, "log10_per_second": {"r²SCAN+rVV10": -2.8, "HSE06-D3(BJ)": -3.1, "rev-vdW-DF2": -2.8, "RPBE": -5.4, "ωB97M-V on a cluster": -3.5}, "spread_in_decades": 0.7}]}, {"of": "From the adsorbed complex over saddle 1. The molecule can desorb instead, so this doesn't rank gases by how readily they react. ", "rates": [{"celsius": 25, "log10_per_second": {"r²SCAN+rVV10": -9.8, "HSE06-D3(BJ)": -10.3, "rev-vdW-DF2": -9.1, "RPBE": null, "ωB97M-V on a cluster": -10.3}, "spread_in_decades": 1.2}, {"celsius": 250, "log10_per_second": {"r²SCAN+rVV10": -0.4, "HSE06-D3(BJ)": -0.8, "rev-vdW-DF2": -0.1, "RPBE": null, "ωB97M-V on a cluster": -0.8}, "spread_in_decades": 0.7}, {"celsius": 600, "log10_per_second": {"r²SCAN+rVV10": 4.5, "HSE06-D3(BJ)": 4.3, "rev-vdW-DF2": 4.7, "RPBE": null, "ωB97M-V on a cluster": 4.3}, "spread_in_decades": 0.4}]}, {"of": "Backwards from the path's end over saddle 1. The molecule can desorb instead, so this doesn't rank gases by how readily they react.", "rates": [{"celsius": 25, "log10_per_second": {"r²SCAN+rVV10": -5.8, "HSE06-D3(BJ)": -7.0, "rev-vdW-DF2": -5.5, "RPBE": null, "ωB97M-V on a cluster": -7.6}, "spread_in_decades": 2.1}, {"celsius": 250, "log10_per_second": {"r²SCAN+rVV10": 0.9, "HSE06-D3(BJ)": 0.2, "rev-vdW-DF2": 1.1, "RPBE": null, "ωB97M-V on a cluster": -0.1}, "spread_in_decades": 1.2}, {"celsius": 600, "log10_per_second": {"r²SCAN+rVV10": 4.4, "HSE06-D3(BJ)": 4.0, "rev-vdW-DF2": 4.5, "RPBE": null, "ωB97M-V on a cluster": 3.8}, "spread_in_decades": 0.7}]}]}, "notes": ["A separate search over sites and conformers found no product of this equation alone that lies more than 0.05 eV below this path's."], "states": {"about": "All of these are r²SCAN+rVV10's, unless a key names another method. An atom's number is its place in the cell, and a bonded neighbour is any atom within about 1.3 times the sum of the covalent radii, which at a saddle can be a mere contact. Energies count from the surface before the step, with any arriving gas far away. An imaginary wavenumber is from DFT's curvature along a direction that the optimiser's model gave, so its size is roughly a lower limit. Stiff vibrations are the harmonic ones above 1300 cm⁻¹, of the atoms around the reacting bonds alone. A slab's gap and edges are those of the whole thin slab at its k-points, surface states and underside included, so they aren't the material's own. Where a molecule has no bound empty level, its LUMO is a state of its box. The dipole is the whole cell's, and is positive where its positive end is on top. Bader's charges are from VASP's smooth valence density, in basins that critic2 found, and in tests lay up to 0.23 e from those of our DFT code (about 6% of Si's, and 10% of H's). ", "in_order": [{"state": "the surface before the step", "is": "a minimum", "lengths_Å": {"Si72–O91": 1.62}, "stiff_vibrations_per_cm": [3860], "bonded_neighbours_Å": {"Si72": "O91 1.62, O60 1.64, O70 1.64, O93 1.66", "O91": "H92 0.96, Si72 1.62"}, "bader_charges_e": {"Si72": 3.25, "O91": -1.47}, "gap_eV": {"r²SCAN+rVV10": 5.79, "HSE06-D3(BJ)": 6.9}, "band_edges_from_the_vacuum_eV": {"r²SCAN+rVV10": {"highest_filled": -8.0, "lowest_empty": -2.21}, "HSE06-D3(BJ)": {"highest_filled": -8.95, "lowest_empty": -2.05}}, "dipole_e_Å": -0.42}, {"state": "the arriving gas", "is": "a molecule of HCl", "lengths_Å": {"Cl96–H97": 1.28}, "stiff_vibrations_per_cm": [2979], "bonded_neighbours_Å": {"Cl96": "H97 1.28", "H97": "Cl96 1.28"}, "bader_charges_e": {"Cl96": -0.3, "H97": 0.3}, "homo_lumo_gap_eV": {"r²SCAN+rVV10": 7.79, "HSE06-D3(BJ)": 8.3}}, {"state": "the adsorbed complex", "is": "a minimum off the path, the lowest that was found with the gas whole, which may lie at another site", "energy_eV": -0.5, "lengths_Å": {"Cl96–H97": 1.33, "H97–O65": 1.62, "Cl96–H95": 2.29}, "stiff_vibrations_per_cm": [2237, 3860], "bonded_neighbours_Å": {"O65": "Si47 1.60, Si71 1.76", "H95": "O94 0.97", "Cl96": "H97 1.33", "H97": "Cl96 1.33"}, "bader_charges_e": {"O65": -1.59, "H95": 0.69, "Cl96": -0.46, "H97": 0.43, "sum over the atoms from the gas": -0.03}, "gap_eV": {"r²SCAN+rVV10": 5.7, "HSE06-D3(BJ)": 6.83}, "dipole_e_Å": -0.77, "other_bonds_since_the_reactants": "O50–Si71 formed"}, {"state": "the path's start", "is": "a minimum", "energy_eV": -0.29, "lengths_Å": {"Si72–Cl96": 4.17, "O91–H97": 1.83, "Cl96–H97": 1.3, "Si72–O91": 1.64}}, {"state": "saddle 1", "is": "a saddle", "energy_eV": 0.76, "lengths_Å": {"Si72–Cl96": 2.57, "O91–H97": 1.05, "Cl96–H97": 1.81, "Si72–O91": 1.75}, "angles_deg": {"H97–Cl96–Si72": 58, "O91–Si72–Cl96": 71, "Cl96–H97–O91": 129, "Si72–O91–H97": 102}, "imaginary_wavenumber_per_cm": 245, "stiff_vibrations_per_cm": [2496, 3415], "bonded_neighbours_Å": {"Si72": "O70 1.64, O93 1.65, O60 1.68, O91 1.75, Cl96 2.57", "O91": "H92 0.98, H97 1.05, Si72 1.75", "Cl96": "Si72 2.57", "H97": "O91 1.05"}, "bader_charges_e": {"Si72": 3.21, "O91": -1.45, "Cl96": -0.71, "H97": 0.68}, "gap_eV": {"r²SCAN+rVV10": 4.59, "HSE06-D3(BJ)": 5.46}, "dipole_e_Å": -0.75}, {"state": "intermediate 1", "is": "a minimum", "energy_eV": 0.66, "lengths_Å": {"Si72–Cl96": 2.24, "O91–H97": 0.97, "Cl96–H97": 2.3, "Si72–O91": 1.82}}, {"state": "intermediate 2", "is": "a minimum", "energy_eV": 0.62, "lengths_Å": {"Si72–Cl96": 2.23, "O91–H97": 0.97, "Cl96–H97": 2.33, "Si72–O91": 1.82}, "other_bonds_since_the_reactants": "O50–Si71 formed"}, {"state": "saddle 2", "is": "a saddle", "energy_eV": 0.66, "lengths_Å": {"Si72–Cl96": 2.21, "O91–H97": 0.97, "Cl96–H97": 2.24, "Si72–O91": 1.89}, "angles_deg": {"H97–Cl96–Si72": 65, "O91–Si72–Cl96": 80, "Cl96–H97–O91": 103, "Si72–O91–H97": 111}, "stiff_vibrations_per_cm": [1564, 3221, 3617], "bonded_neighbours_Å": {"Si72": "O70 1.67, O93 1.67, O60 1.73, O91 1.89, Cl96 2.21", "O91": "H97 0.97, H92 0.99, Si72 1.89", "Cl96": "Si72 2.21", "H97": "O91 0.97"}, "bader_charges_e": {"Si72": 3.2, "O91": -1.43, "Cl96": -0.75, "H97": 0.69}, "gap_eV": {"r²SCAN+rVV10": 5.13, "HSE06-D3(BJ)": 6.05}, "dipole_e_Å": -0.65}, {"state": "the path's end", "is": "a minimum", "energy_eV": -0.23, "lengths_Å": {"Si72–Cl96": 2.03, "O91–H97": 0.96, "Cl96–H97": 2.91, "Si72–O91": 3.39}, "stiff_vibrations_per_cm": [1633, 3738, 3833], "bonded_neighbours_Å": {"Si72": "O60 1.63, O70 1.64, O93 1.65, Cl96 2.03", "O91": "H97 0.96, H92 0.97", "Cl96": "Si72 2.03", "H97": "O91 0.96"}, "bader_charges_e": {"Si72": 3.18, "O91": -1.24, "Cl96": -0.75, "H97": 0.61}, "gap_eV": {"r²SCAN+rVV10": 5.33, "HSE06-D3(BJ)": 6.51}, "dipole_e_Å": -0.44}, {"state": "the surface after the step", "is": "a minimum", "lengths_Å": {"Si72–Cl96": 2.03}, "bonded_neighbours_Å": {"Si72": "O70 1.63, O60 1.63, O93 1.66, Cl96 2.03", "Cl96": "Si72 2.03"}, "bader_charges_e": {"Si72": 3.18, "Cl96": -0.75}, "gap_eV": {"r²SCAN+rVV10": 5.81, "HSE06-D3(BJ)": 6.92}, "band_edges_from_the_vacuum_eV": {"r²SCAN+rVV10": {"highest_filled": -8.02, "lowest_empty": -2.21}, "HSE06-D3(BJ)": {"highest_filled": -8.95, "lowest_empty": -2.04}}, "dipole_e_Å": -0.42}, {"state": "the leaving gas", "is": "a molecule of H₂O", "lengths_Å": {"O91–H97": 0.96}, "stiff_vibrations_per_cm": [1631, 3778, 3881], "bonded_neighbours_Å": {"O91": "H97 0.96, H92 0.96", "H97": "O91 0.96"}, "bader_charges_e": {"O91": -1.21, "H97": 0.6}, "homo_lumo_gap_eV": {"r²SCAN+rVV10": 7.2, "HSE06-D3(BJ)": 7.95}}]}, "structures": {"about": "Positions in Å of the reacting groups and the atoms that hold them, with the vacuum along +z. The minima and saddles are r²SCAN+rVV10's. The slab is periodic in its plane, so two bonded atoms may be printed a cell apart.", "the path's start": "O60 8.06 5.88 13.14; O70 9.82 6.13 15.11; Si72 8.30 5.68 14.75; O91 7.40 6.77 15.57; H92 6.45 6.79 15.42; O93 7.82 4.18 15.27; Cl96 8.81 9.32 16.72; H97 8.18 8.28 16.26", "saddle 1": "O60 8.01 5.87 13.15; O70 9.70 6.39 14.94; Si72 8.21 5.74 14.81; O91 6.87 6.83 15.11; H92 6.58 7.46 14.42; O93 7.76 4.21 15.23; Cl96 8.08 6.24 17.34; H97 6.99 7.05 16.13", "saddle 2": "O60 8.01 5.92 13.22; O70 9.73 6.24 14.95; Si72 8.13 5.76 14.94; O91 6.45 6.60 14.90; H92 6.26 7.16 14.10; O93 7.71 4.18 15.27; Cl96 7.98 6.39 17.04; H97 6.27 7.04 15.75", "the path's end": "O60 8.08 5.91 13.15; O70 9.81 6.09 15.12; Si72 8.27 5.67 14.75; O91 5.04 5.07 13.91; H92 4.69 5.44 13.09; O93 7.84 4.17 15.29; Cl96 7.11 6.98 15.79; H97 4.79 5.71 14.58"}, "notes_on_the_results": {"doubts": ["By intermediate 2, O50–Si71 formed too. The equation doesn't show that, and the energies include it."]}, "run_times": ["search for the step's paths with the learned potential PET-MAD and D3(BJ) (97 atoms): 2,879 s on 16 vCPUs (AMD EPYC).", "starts for a second search with the learned potential PET-MAD and D3(BJ) (97 atoms): 395 s on 8 vCPUs (AMD EPYC).", "searches for saddles and their ends with a learned potential, and not DFT (97 atoms): 78 s on one shared H100.", "single points on a second search's paths with the learned potential PET-MAD and D3(BJ) (97 atoms): 104 s on 4 vCPUs (Intel Xeon).", "search for the lowest product with the learned potential PET-MAD and D3(BJ) (97 atoms): 235 s on 16 vCPUs (AMD EPYC).", "first guesses at the step's saddles with the learned potential PET-MAD and D3(BJ) (97 atoms): 632 s on 16 vCPUs (AMD EPYC).", "relaxations with a learned potential, and not DFT (94 atoms): 21 s on one shared H100.", "checks of the proposed structures with the learned potential PET-MAD and D3(BJ) (97 atoms): 41 s on 8 vCPUs (AMD EPYC).", "single points of a molecule or a capped cluster in HSE06-D3(BJ), ωB97M-V, r²SCAN+rVV10, in a triple-zeta basis, in PySCF, 6 runs (26 to 29 atoms): 231 to 1,480 s each on 16 vCPUs (AMD EPYC, Intel Xeon).", "single points of a molecule or a capped cluster in HSE06-D3(BJ), ωB97M-V, r²SCAN+rVV10, in a triple-zeta basis, in PySCF, 2 runs (2 to 3 atoms): 6 to 8 s each on 8 vCPUs (AMD EPYC)."]}